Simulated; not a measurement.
{"formula": "CsIBr6", "space_group": "C2/m", "property": "relaxed structure and formation energy", "method": {"name": "r²SCAN+rVV10", "program": "dft"}, "notes": ["The values with spin–orbit coupling rest on a further run, with no atom moved. All the others leave it out.", "The hull is built from a list of measured and predicted phases of these elements, in the same method. Most of those were relaxed by a learned potential and then loosely by DFT, which in a few left the potential's cell as it was.", "A label such as Br1 counts that element's sites, in the structure's order.", "The formation energy is relative to bcc Cs, solid I₂ and solid Br₂.", "Our list of phases has no other structure of this formula, so none was compared.", "The gap of a halide in r²SCAN+rVV10 is typically 25 to 35% too narrow, by our tests."], "structure": {"cell": {"a": 8.88, "b": 11.2, "c": 6.437, "beta": 106.07}, "sites": [["Cs", "2a", 0, 0, 0], ["I", "2d", 0, 0.5, 0.5], ["Br", "4i", 0.2161, 0, 0.5743], ["Br", "8j", 0.1655, 0.3079, 0.8592]], "relaxed_in": "r²SCAN+rVV10", "before_relaxation": {"source": "a calculated one from the Alexandria database", "space_group": "C2/m", "cell": {"a": 9.863, "b": 11.629, "c": 6.949, "beta": 114.33}, "sites": [["Cs", "2a", 0, 0, 0], ["I", "2d", 0, 0.5, 0.5], ["Br", "4i", 0.25, 0, 0.5693], ["Br", "8j", 0.1688, 0.312, 0.8595]]}}, "values": {"formation_energy_eV_per_atom": -0.53, "energy_above_hull_meV_per_atom": 55, "cohesive_energy_eV_per_atom": 1.92, "band_gap_eV": 1.2, "gap_is_direct": true, "least_direct_gap_eV": 1.2, "density_g_per_cm3": 3.99, "volume_Å3_per_atom": 38.45, "magnetic_order": "none", "formation_energy_with_spin_orbit_eV_per_atom": -0.529, "band_gap_with_spin_orbit_eV": 1.11, "least_direct_gap_with_spin_orbit_eV": 1.11, "dimensions_of_bonding": 3, "is_polar": false, "nearest_neighbours_Å": {"Br–Br": 2.39, "I–Br": 2.69, "Cs–Br": 3.58}, "neighbours": {"Cs": "12 Br at 3.58 to 3.95 Å", "I": "6 Br (2 at 2.69 and 4 at 3.20 Å, the nearest two 180° apart)", "Br1": "1 I at 2.69 Å and 2 Cs at 3.66 and 3.76 Å", "Br2": "1 Br at 2.39 Å, 1 I at 3.20 Å and 2 Cs at 3.58 and 3.95 Å"}, "lowest_mixture_of_other_formulas": [{"formula": "CsIBr4", "space_group": "C2/c", "share_of_atoms": 0.75, "formation_energy_eV_per_atom": -0.78, "structure_is_from": "Alexandria"}, {"formula": "Br2", "share_of_atoms": 0.25}], "energy_above_that_mixture_meV_per_atom": 55}, "notes_on_the_results": {"notes": ["DFT reaches this structure both by itself and after a learned potential has taken the relaxation's first steps. No distortion of lower symmetry was looked for, except any that an order of spins or orbitals brings, so the crystal may be unstable against one.", "No moments survive from a start with parallel spins.", "The band gap is direct, at the zone-boundary point k = (0, 1, 0). Here k is in the reciprocal axes of the conventional cell."], "on_the_method": {"known_error": "On compounds with a large volume per atom in our tests, it missed measured formation enthalpies by 0.06 eV per atom and volumes by 1.7% on average. Its competing phases and elements may have used any of our builds. Put on one zero, their energies agreed within 0.13 meV per atom in nine of ten, but about one magnetic run in fifty ended in another state."}}, "run_times": {"relaxation_and_ground_state": ["The learned potential PET-MAD, first guess at the structure, which DFT may not use (8 atoms): 11 s on 4 vCPUs (AMD EPYC).", "r²SCAN+rVV10 single point, 3 runs (8 atoms): from 12 s (3×3×3 k-mesh) to 26 s (30 k-points, spin-polarised) on 4 vCPUs, summing to 54 s.", "r²SCAN+rVV10 relaxation, 3 runs (8 atoms): from 14 s (24 k-points, 5 steps) to 33 s (30 k-points, 8 steps) on 4 vCPUs (Intel Xeon), summing to 67 s.", "r²SCAN+rVV10 relaxation, 2 runs (8 atoms, 7 steps): 14 s (144 k-points) and 17 s (36 k-points) on 16 vCPUs (Intel Xeon).", "r²SCAN+rVV10 single point with band energies (8 atoms, 36 k-points, bands at 91 k-points): 8 s on 16 vCPUs (Intel Xeon).", "r²SCAN+rVV10 single point with band energies, 5 runs (8 atoms, 36 k-points): from 14 s (bands at 22 k-points) to 23 s (bands at 26 k-points) on 4 vCPUs (Intel Xeon), summing to 1.7 min.", "r²SCAN+rVV10+SOC single point with band energies (8 atoms, 3×3×3 k-mesh, bands at 10 k-points): 6 s on 16 vCPUs (Intel Xeon).", "Together these used 27 vCPU-minutes."]}}